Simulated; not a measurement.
{"formula": "K2LiIrCl6", "space_group": "P-3m1", "property": "band gap", "method": {"name": "HSE06, without phonons or spin–orbit coupling, but for the values that name the coupling", "program": "dft", "known_error": "We have no test on such crystals, and in our tests on nine compounds of Pd, Pt or Ir without moments, none an oxide, fluoride or chloride, HSE06 missed the measured gap by 0.3 eV on average, either way."}, "notes": ["If this gap lies between the filled and the empty d levels of Ir, excitations within that shell can absorb light far below it.", "The change that spin–orbit coupling makes to the gap is from HSE06 made self-consistent with it."], "values": {"band_gap_eV": 3.42, "gap_type": "indirect", "valence_top_at": "M", "conduction_bottom_at": "L", "least_direct_gap_eV": 3.46, "least_direct_gap_at": "L", "band_gap_with_spin_orbit_eV": 3.33, "gap_type_with_spin_orbit": "indirect, but nearly direct", "least_direct_gap_with_spin_orbit_eV": 3.35}, "structure": {"cell": {"a": 6.794, "c": 5.947}, "sites": [["K", "2d", "1/3", "2/3", 0.2909], ["Li", "1a", 0, 0, 0], ["Ir", "1b", 0, 0, 0.5], ["Cl", "6i", 0.1628, 0.8372, 0.731]], "relaxed_in": "r²SCAN+rVV10", "starting_structure": "a calculated one, made by putting other elements into a structure from the Materials Project or the Crystallography Open Database and relaxing it with the learned potential PET-OMat"}, "ground_state": {"method": "r²SCAN+rVV10", "program": "dft", "energy_above_hull_meV_per_atom": 0, "band_gap_eV": 2.21, "band_gap_with_spin_orbit_eV": 2.11, "magnetic_order": "none"}, "run_times": {"this_property": ["HSE06 single point (10 atoms, 48 k-points): 9 s on 16 vCPUs (AMD EPYC).", "HSE06 single point with band energies (10 atoms, 18 k-points, bands at 2 k-points): 10 s on 16 vCPUs (AMD EPYC).", "HSE06+SOC single point with band energies (10 atoms, 18 k-points, bands at 2 k-points): 48 s on 16 vCPUs (AMD EPYC).", "Together these used 18 vCPU-minutes."]}}